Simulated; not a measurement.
{"formula": "Pd2SnSi", "space_group": "P2_1/m", "property": "relaxed structure and formation energy", "method": {"name": "r²SCAN", "program": "dft", "known_error": "On alloys and other crystals with few anions or none in our tests, it missed measured formation enthalpies by 0.05 eV per atom and volumes by 1.5% on average. Its competing phases and elements may have used any of our builds. Put on one zero, their energies agreed within 0.13 meV per atom in nine of ten, but about one magnetic run in fifty ended in another state."}, "notes": ["A learned potential took the relaxation's first steps, and DFT finished it. No distortion of lower symmetry was looked for, except any that an order of spins or orbitals brings, so the crystal may be unstable against one.", "The values with spin–orbit coupling rest on a further run, with no atom moved. All the others leave it out.", "The hull is built from a list of measured and predicted phases of these elements, in the same method. Most of those were relaxed by a learned potential and then loosely by DFT, which in a few left the potential's cell as it was.", "In our tests the cohesive energies of 22 transition metals missed by 0.4 eV per atom on average, and a compound carries its elements' errors in proportion.", "The states at the Fermi level are averaged over about 0.1 eV.", "A label such as Pd1 counts that element's sites, in the structure's order.", "The formation energy is relative to fcc Pd (ferromagnetic in r²SCAN, unlike the real metal; the moments lower that metal by about 10 meV per Pd atom), grey Sn and diamond Si.", "Our list of phases has no other structure of this formula, so none was compared.", "r²SCAN puts grey tin, the reference for Sn, about 0.1 eV per atom too far below white tin, the metal (against the real difference in Mehl et al., arXiv:2010.07168). So a metal's formation energy can be about 0.1 eV too high for each Sn atom, as our fit to measured intermetallics also finds, with a wide scatter. That changes its energy above the hull only where elemental Sn is a competing phase."], "values": {"formation_energy_eV_per_atom": -0.479, "energy_above_hull_meV_per_atom": 33, "cohesive_energy_eV_per_atom": 4.51, "band_gap_eV": 0.0, "states_at_fermi_level_per_eV_per_atom": 0.3, "unenhanced_sommerfeld_coefficient_mJ_per_K2_per_mol_of_atoms": 0.7, "density_g_per_cm3": 8.6, "volume_Å3_per_atom": 17.35, "magnetic_order": "none", "formation_energy_with_spin_orbit_eV_per_atom": -0.475, "band_gap_with_spin_orbit_eV": 0.0, "states_at_fermi_level_with_spin_orbit_per_eV_per_atom": 0.3, "dimensions_of_bonding": 3, "is_polar": false, "nearest_neighbours_Å": {"Pd–Si": 2.42, "Pd–Sn": 2.7}, "neighbours": {"Pd1": "3 Si (2 at 2.46 and 1 at 2.49 Å), 3 Sn (1 at 2.70 and 2 at 2.75 Å) and 2 Pd at 2.85 and 3.07 Å", "Pd2": "3 Si (1 at 2.42 and 2 at 2.57 Å), 3 Sn (2 at 2.73 and 1 at 2.90 Å) and 4 Pd (1 at 2.85, 2 at 2.90 and 1 at 3.07 Å)", "Sn": "6 Pd at 2.70 to 2.90 Å and 2 Sn at 3.17 Å", "Si": "6 Pd at 2.42 to 2.57 Å [distorted trigonal prism]"}, "shortest_distances_of_other_pairs_Å": {"Si–Si": 3.1, "Sn–Si": 3.64}, "lowest_mixture_of_other_formulas": [{"formula": "Pd2Si", "space_group": "P-62m", "share_of_atoms": 0.75, "formation_energy_eV_per_atom": -0.683, "structure_is_from": "the Materials Project"}, {"formula": "Sn", "share_of_atoms": 0.25}], "energy_above_that_mixture_meV_per_atom": 33}, "structure": {"cell": {"a": 5.802, "b": 3.678, "c": 6.506, "beta": 90.04}, "sites": [["Pd", "2e", 0.0078, 0.25, 0.2401], ["Pd", "2e", 0.4884, 0.25, 0.3284], ["Sn", "2e", 0.2981, 0.25, 0.9166], ["Si", "2e", 0.8015, 0.25, 0.5748]], "relaxed_in": "r²SCAN", "before_relaxation": {"source": "a calculated one from the Open Quantum Materials Database", "space_group": "P2_1/m", "cell": {"a": 5.884, "b": 3.704, "c": 6.472, "beta": 90.23}, "sites": [["Pd", "2e", 0.0087, 0.25, 0.2383], ["Pd", "2e", 0.486, 0.25, 0.3291], ["Sn", "2e", 0.2989, 0.25, 0.9134], ["Si", "2e", 0.8015, 0.25, 0.5756]]}}, "notes_on_the_results": {"notes": ["No lower state came from starting with parallel spins."]}, "run_times": {"relaxation_and_ground_state": ["The learned potential PET-MAD, first guess at the structure, which DFT may not use (8 atoms): 14 s on 4 vCPUs (AMD EPYC).", "r²SCAN single point, 4 runs (8 atoms): from 11 s (72 k-points, spin-polarised) to 22 s (216 k-points, spin-polarised, light settings) on 4 vCPUs (AMD EPYC), summing to 63 s.", "r²SCAN single point (8 atoms, 616 k-points): 10 s on 16 vCPUs (AMD EPYC).", "r²SCAN relaxation, 2 runs (8 atoms): 12 s (280 k-points, 6 steps) and 17 s (616 k-points, 5 steps) on 16 vCPUs (AMD EPYC).", "r²SCAN single point with band energies (8 atoms, 320 k-points, bands at 435 k-points): 12 s on 16 vCPUs (AMD EPYC).", "r²SCAN single point with density of states (8 atoms, 144 k-points, 1,152-point k-mesh for the density of states): 10 s on 16 vCPUs (AMD EPYC).", "r²SCAN+SOC single point with density of states (8 atoms, 144 k-points, 1,152-point k-mesh for the density of states): 33 s on 16 vCPUs (AMD EPYC).", "Together these used 30 vCPU-minutes."]}}